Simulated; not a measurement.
{"formula": "CuInTe2", "space_group": "I-42d", "property": "the elastic constants, and the bulk, shear and Young's moduli", "method": {"name": "small strains, starting from the crystal as relaxed in LDA", "program": "our DFT code", "run_in": "LDA", "as_run": ["Our DFT code strained the relaxed crystal, in LDA."], "in_general": "The cell is strained slightly along each independent direction, its atoms are relaxed, and the elastic constants are read from the stresses, in the ground state's own method and magnetic order. The moduli are Hill's means for a dense polycrystal at 0 K. They say how a perfect crystal gives at first, and nothing of when it yields or breaks. Our DFT code, VASP or ABINIT gives the forces and stresses, and our own scripts fit the constants to them. Outside our DFT code they also relax the atoms, and they correct VASP's stress for its cutoff."}, "notes": ["Our DFT code strained the relaxed crystal, in LDA."], "structure": {"cell": {"a": 6.114, "c": 12.246}, "sites": [["Cu", "4a", 0, 0, 0], ["In", "4b", 0, 0, 0.5], ["Te", "8d", 0.2121, 0.25, 0.125]], "relaxed_in": "LDA", "starting_structure": "a measured one from the Crystallography Open Database"}, "values": {"bulk_modulus_in_GPa": 56, "shear_modulus_in_GPa": 23, "Young's_modulus_in_GPa": 60}, "notes_on_the_results": {"notes": ["Elastic constants in GPa (atoms relaxed under strains of about 2%, x along a and y in the plane of a and b): C₁₁ = 74.9, C₁₂ = 47.4, C₁₃ = 46.5, C₃₃ = 74.2, C₄₄ = 30.9, C₆₆ = 31.6.", "A polycrystal, by Hill's mean: bulk modulus 56.1 GPa, shear modulus 22.5 GPa, Young's modulus 59.6 GPa, Poisson's ratio 0.32."]}, "run_times": {"this_calculation": ["Our DFT code, LDA relaxation in a fixed cell for the elastic constants, 4 runs (8 atoms, 11×11×11 k-mesh): from 1.9 min (6 steps) to 3.2 min (5 steps) on 16 vCPUs (Intel Xeon), summing to 10 min."]}}